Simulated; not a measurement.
{"film": "amorphous In–Zn oxide (In:Zn = 5:1)", "defect": "an oxygen vacancy", "method": "Plane-wave PAW DFT in VASP 6.6.1, with the potentials In_d, Ga_d_GW, Zn, O and H, at 450 eV, in a periodic amorphous cell of about 72 metal atoms, made self-consistent at the one k-point (¼, ¼, ¼). Each run begins with a rough one in PBEsol, which in a charged cell gives a BRMIX warning, as it starts from neutral atoms. Every run is a single point at a structure that r²SCAN relaxed in our DFT code, in a cell that a learned potential had quenched. A defect's structure is a minimum from a search about one site. It needn't be the lowest there, nor its charge the stable one. The cell has one defect for about 100 O, and a uniform background cancels any charge. Its O are matched to the perfect film's by the least movement, which also names any vacant site, and a distance from the defect is from the nearest of that site and its H. r²SCAN and LAK are meta-GGAs, and HSE06 is a screened hybrid. A quadrupole coupling, as NMR sees it, is C_Q = eQV_zz/h, where V_zz is the largest principal value in size of the electric field gradient at the nucleus, with the atoms at rest and no spin. η is that tensor's asymmetry, from 0 to 1, and near 1 the sign of C_Q means little. Q is 2.85783 for ²H, −25.58 for ¹⁷O, 772 for ¹¹⁵In, 107 for ⁷¹Ga and 122 for ⁶⁷Zn, in mb (Pyykkö, Mol. Phys. 116, 1328, 2018), the last good to 8%. The cores are frozen, so their polarisation is left out. The atoms described are any H, any hydroxyl's O, the nearest metal to any H on metal and, where electrons are trapped, the nearby metal or pair of metals whose spheres gain most s electrons in r²SCAN. Beside an H, those must also match the metals that hold the electrons in our DFT code. If that leaves no O or no metal, the most changed one is added, which is that within 4 Å whose 1s level the defect moves most, up or down. In, Ga and Zn count as bonded to O within 2.65, 2.35 and 2.5 Å, and to H within 2.45, 2.2 and 2.25, and H to O within 1.3.", "film's_making": "The film is modelled by 7 cubic, periodic and stoichiometric cells of 174 atoms, with no surface and no hydrogen of their own. A learned potential cooled each from a melt, at 30 K/ps from 1,900 to 700 K, at no pressure. Most compositions were cooled more slowly, but those like this one then tend to crystallise. 1 more of this film's cells was dropped for beginning to crystallise. r²SCAN relaxed the cells to zero pressure, though a cube keeps a shear stress of about 1 GPa, and aged them: it put a vacancy (neutral, and +2) or a proton at each O, or a hydride beside each metal atom, relaxed, undid that and relaxed again, and kept any form that was over 0.04 eV lower with no O–O or metal–metal bond. A wider search can still find lower ones. A sputtered or ALD film isn't made so, and its structure may differ.", "known_errors": "Against PySCF's r²SCAN with all electrons in 11 small molecules, the gradients at In, Ga and Zn were on average 10 to 12% too small with the usual potentials, and 2 to 4% with semicore ones, which free the next s and p shells. With either they were about 4% too small at O, and 3% too large at H. In four cells of amorphous InGaZnO₄, semicore potentials raised In's by 10%, Ga's by 9% and Zn's by 4%. No value here is corrected for that. In five defects' cells with the usual potentials, a cutoff of 600 eV or four k-points moved an element's in r²SCAN by under 1% on average. No larger cell was tried, and no second code has repeated a film.", "lab_check": "Against seven measured couplings of Zn, Ga and O in crystalline oxides and hydroxides, r²SCAN's median miss was 20%, which misses our bar of 15%, LAK's 20% and HSE06's 18%. r²SCAN's were 20 to 26% too small at three Ga, 43% at the one Zn, and up to 17% too large at three O. With semicore potentials, which we tried afterwards, its median miss was 18%. We found none at In or H, or in a film.", "series": "Quadrupole couplings: oxygen vacancies in amorphous In–Zn oxide (In:Zn = 5:1)", "cell": {"name": "cell 1, site 151", "atoms_with_no_defect": "In60 Zn12 O102", "side_Å": 13.3, "film's_density_g/cm³": 6.63}, "charge": "+2", "metals_about_the_vacant_site_in_the_perfect_film": "In4Zn", "atoms_within_4_Å_of_the_defect_or_described_below,_by_their_numbers_in_this_cell,_xyz_in_Å": "the vacant site: 0.00 0.00 0.00; Zn 68: 0.19 -2.18 -0.43; In 59: 0.77 0.76 -2.20; O 82: -1.43 0.10 -1.99; O 109: 1.14 1.93 1.26; In 57: 1.47 -0.05 2.13; O 86: 0.75 -1.98 1.51; In 49: -2.68 -0.49 -0.21; O 169: 0.83 -1.40 -2.20; In 28: -0.71 2.66 0.49; O 125: -0.12 2.60 -1.55; O 123: -2.57 1.69 -0.15; O 130: -1.70 -2.48 -0.88; O 167: -0.38 -0.13 3.22; O 116: 3.17 0.17 0.91; Zn 69: 2.82 1.89 0.12; O 91: -2.64 -1.70 1.54; Zn 71: -0.92 -1.40 -3.22; O 88: 2.76 1.51 -1.88; In 47: -1.08 -2.11 2.92; O 149: -1.69 2.58 2.35; In 12: -2.27 2.08 -2.39; O 118: 1.44 -3.69 -0.50", "nuclei": [{"nucleus": "¹⁷O of atom 86", "is": "the most changed O within 4 Å", "neighbours_(and_how_many_O_each_metal_has)": "Zn at 2.03 Å (4 O), In at 2.15 Å (5 O), In at 2.28 Å (5 O), In at 2.32 Å (5 O)", "from_the_defect_Å": 2.6, "in_the_perfect_film": "In at 2.15 Å (5 O), In at 2.17 Å (6 O), In at 2.18 Å (5 O), Zn at 2.24 Å (5 O)", "moved_from_there_Å": 0.33, "in_the_perfect_film_in_r²SCAN": {"C_Q_MHz": 2.06, "η": 0.7}, "C_Q_MHz": {"r²SCAN": 1.29, "LAK": 1.34, "HSE06": 1.22}, "η": {"r²SCAN": 0.71, "LAK": 0.84, "HSE06": 0.64}}, {"nucleus": "¹¹⁵In of atom 49", "is": "the most changed metal within 4 Å", "neighbours": "O at 2.09, 2.13, 2.18, 2.25 and 2.32 Å; nearest metal Zn at 3.34 Å", "from_the_defect_Å": 2.73, "in_the_perfect_film": "O at 2.14, 2.17, 2.20, 2.20, 2.30 and 2.43 Å; nearest metal Zn at 2.99 Å", "moved_from_there_Å": 0.35, "in_the_perfect_film_in_r²SCAN": {"C_Q_MHz": -194, "η": 0.48}, "C_Q_MHz": {"r²SCAN": 143, "LAK": 142, "HSE06": -152}, "η": {"r²SCAN": 0.98, "LAK": 0.96, "HSE06": 0.98}}], "other_atoms_within_4_Å": {"columns": "the atom (and its neighbours), its distance from the defect in Å, C_Q in MHz in the perfect film in r²SCAN, the same here in r²SCAN, LAK and HSE06, and η here in r²SCAN", "rows": ["Zn 68 (4 O, was 5 O) 2.23 -18.5 18.9 19.4 19.2 0.60", "In 59 (5 O, was 6 O) 2.45 192 80 80 82 0.48", "O 82 (In3Zn) 2.45 3.09 -1.32 -1.19 1.47 0.96", "O 109 (In3Zn) 2.57 -1.43 -1.72 1.61 -1.85 0.97", "In 57 (5 O, was 6 O) 2.59 -164 -175 -172 -187 0.23", "O 169 (In2Zn2) 2.74 -2.27 -2.66 -2.57 -2.84 0.79", "In 28 (5 O, was 6 O) 2.80 273 201 200 212 0.90", "O 125 (In4) 3.02 -1.81 -2.01 -1.91 -2.12 0.61", "O 123 (In4) 3.08 1.25 -1.42 -1.36 -1.49 0.80", "O 130 (In3Zn) 3.14 2.91 2.89 2.77 2.97 0.72", "O 167 (In3Zn) 3.25 1.90 -1.75 -1.63 -1.80 0.86", "O 116 (In2Zn) 3.30 4.92 4.77 4.32 5.08 0.49", "Zn 69 (4 O) 3.40 23.4 -23.2 -23.5 -24.4 0.69", "O 91 (In3Zn) 3.49 -3.14 -3.17 -3.02 -3.33 0.67", "Zn 71 (4 O) 3.63 -14.2 -18.1 -18.5 -18.9 0.39", "O 88 (In3Zn) 3.67 -2.74 -3.04 -2.91 -3.21 0.60", "In 47 (5 O) 3.77 -232 -307 -305 -325 0.84", "O 149 (In3Zn) 3.88 1.51 -1.82 -1.80 -1.81 0.51", "In 12 (6 O) 3.90 191 195 192 206 0.52", "O 118 (In2Zn2) 4.00 1.84 2.04 1.94 -2.12 0.92"]}, "run_times": ["r²SCAN ground state, with core levels and field gradients, in VASP, 2 runs (173 to 174 atoms): 547 to 740 s each on 16 vCPUs (AMD EPYC, Intel Xeon).", "LAK ground state, with core levels and field gradients, in VASP (173 atoms): 829 s on 16 vCPUs (AMD EPYC).", "HSE06 ground state, with core levels and field gradients, in VASP (173 atoms): 3,856 s on 16 vCPUs (AMD EPYC)."]}